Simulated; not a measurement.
{"reaction": "Lu(NMe2)3 → Lu(NMe2)2 + NMe2", "what": "Loss of NMe2 from tris(dimethylamido)lutetium as a radical, in the gas", "ligands": {"NMe2": "dimethylamido"}, "about": "Each species is calculated as one uncharged molecule in vacuum, in its lowest form found, whatever its form in a real solid, liquid or vapour. Molecules are chosen to fill series, and some have never been made.", "series": ["Loss of NMe2 from M(NMe2)3 as a radical, in the gas", "Loss of X from LuX3 as a radical, in the gas"], "method": {"program": "The DFT code, in Gaussian basis sets, with all electrons and scalar relativity (X2C).", "structures": "Shapes, conformers and spins were searched with the learned potential OrbMol-v2. The lowest few of each spin were then relaxed in PBE0-D3(BJ), which also gave the harmonic vibrations. That used x2c-TZVPPall on C and H, and the energies' basis on other atoms.", "energies": "Single points on those structures, each with a search for lower electronic states, in x2c-TZVPPall (quadruple zeta from K on) with added diffuse functions, and with no counterpoise correction. Open shells are unrestricted, and so is a singlet where that lowers it. Each species has the spin that is lowest in ωB97M-V, which is the main method. ωB97M(2) is a double hybrid. Its second-order term can fail badly for a partly filled d shell, above all in the first row.", "CCSD(T)": "On restricted Hartree–Fock orbitals, in x2c-TZVPPall, plus MP2's change on going to x2c-QZVPPall with added diffuse functions. Hf to Hg instead have cc-pwCVTZ-PP and cc-pwCVQZ-PP, with core potentials. The valence is correlated, with any shells just under it, and the rest is frozen. It isn't extrapolated to a complete basis.", "thermal_terms": "An ideal gas at 1 bar, of rigid rotors with PBE0-D3(BJ)'s unscaled harmonic vibrations. The entropy of modes under about 100 cm⁻¹ is damped by Grimme's formula. Only one conformer counts, so entropies and free energies of floppy molecules are rough. All the methods share these terms, and the spin–orbit shift.", "charges_and_bond_orders": "Intrinsic charges and spin populations come from the DFT code's own form of intrinsic atomic orbitals, and bond orders are Wiberg–Mayer indices in similar orbitals.", "spin_orbit_coupling": "Its shift is that of self-consistent two-component PBE0, in a triple-zeta basis with spin–orbit core potentials on heavy atoms. A light degenerate radical has its first-order lowering instead, and a free F, Cl or Br atom has its hydride's shift plus that lowering (an atom's from the DFT code's built-in PBE atom)."}, "check_against_measurements": "This reaction counts as unchecked, as the check had too few cases like it. On 30 measured transition metals' bond enthalpies (nearly all to F, Cl or methyl, and none of them to Zr or Hf), ωB97M-V is off by a mean of 18 kJ/mol (4.8%), and passes the marks that were set beforehand.", "check_of_the_search": "Of 139 random reactions that were searched again, with 2.5 times the effort and other random starts, 0 of 263 species and 2 of 32 saddles came out over 4 kJ/mol lower. The largest fall in a barrier was 41 kJ/mol (13%). The reaction enthalpies moved by a mean of 0.1 kJ/mol (0.04%). That leaves out 1 whose repeat hadn't ended.", "products_less_reactants": {"enthalpy_at_298_K_kJ_per_mol": {"ωB97M-V": 341.0, "PBE0-D3(BJ)": 318.2, "r²SCAN-D4": 312.6, "ωB97M(2)": 330.5, "CCSD(T)": 340.9}, "agreement": "The 5 values agree on its sign. They span 28 kJ/mol, or 8% of ωB97M-V's.", "its_parts_kJ_per_mol": {"ωB97M-V electronic energy": 350.4, "spin–orbit shift": -0.1, "PBE0-D3(BJ) zero-point energy": -10.3, "heating to 298 K": 1.0}, "PBE0-D3(BJ)_entropy_at_298_K_J_per_mol_K": 186, "ωB97M-V_Gibbs_energy_at_1_bar_kJ_per_mol": {"298 K": 285, "500 K": 246, "700 K": 208}, "D3(BJ)_dispersion's_part_of_PBE0's_value_kJ_per_mol": 13.7}, "the_broken_bond_in_PBE0-D3(BJ)": {"ligand": "NMe2", "distances_Å": {"Lu–N": 2.115}, "bond_order": 0.9, "relaxed_force_constant_N_per_m": 237, "ligand's_intrinsic_charge_e": -0.42, "ligand's_Bader_charge_e": -0.69, "electronic_energy_to_part_the_unrelaxed_fragments_kJ_per_mol": 334, "their_relaxation_afterwards_kJ_per_mol": {"the rest": -6, "the ligand": -2}}, "ceilings_on_the_rate": {"method": "A rough ceiling, as no path was searched: the equilibrium constant, times the rate at which the two products would rejoin if every collision of hard spheres 5 Å across did so, and at most kT/h. A barrier to rejoining, a change of spin or the need to line up makes the real rate lower, perhaps by powers of ten. It's the forward rate alone, in the high-pressure limit, so a small molecule at a reactor's pressure can be far slower, and a surface far faster. The rates aren't checked against measurements, and an error of 10 kJ/mol changes one 8-fold at 300 °C. The methods share their entropies, whose error can be tenfold too, and isn't in the spread.", "200 °C": {"log10_of_the_rate_per_s": {"ωB97M-V": -18.0, "PBE0-D3(BJ)": -15.5, "r²SCAN-D4": -14.8, "ωB97M(2)": -16.8, "CCSD(T)": -18.0}, "spread_across_methods_in_powers_of_ten": 3.1, "in_ωB97M-V": {"set_by": "the products' parting", "ΔH_kJ_per_mol": 339, "log10_of_the_prefactor_of_exp(−ΔH/RT)_per_s": 19.5}}, "300 °C": {"log10_of_the_rate_per_s": {"ωB97M-V": -11.4, "PBE0-D3(BJ)": -9.3, "r²SCAN-D4": -8.8, "ωB97M(2)": -10.5, "CCSD(T)": -11.4}, "spread_across_methods_in_powers_of_ten": 2.6, "in_ωB97M-V": {"set_by": "the products' parting", "ΔH_kJ_per_mol": 338, "log10_of_the_prefactor_of_exp(−ΔH/RT)_per_s": 19.4}}, "400 °C": {"log10_of_the_rate_per_s": {"ωB97M-V": -6.8, "PBE0-D3(BJ)": -5.1, "r²SCAN-D4": -4.6, "ωB97M(2)": -6.0, "CCSD(T)": -6.8}, "spread_across_methods_in_powers_of_ten": 2.2, "in_ωB97M-V": {"set_by": "the products' parting", "ΔH_kJ_per_mol": 337, "log10_of_the_prefactor_of_exp(−ΔH/RT)_per_s": 19.3}}}, "species": [{"species": "Lu(NMe2)3", "name": "tris(dimethylamido)lutetium", "formula": "C6H18LuN3", "spin": "singlet", "starts_relaxed": {"by the learned potential": 36, "by DFT, until clearly higher": 1}, "in_PBE0-D3(BJ)": {"bonds_to_the_centre": [{"ligand": "NMe2", "count": 3, "distances_Å": {"Lu–N": 2.115}, "bond_order": 0.9, "relaxed_force_constant_N_per_m": 237, "ligand's_intrinsic_charge_e": -0.42}], "angles_degrees": {"N–Lu–N": [120]}, "centre's_charge_e": {"intrinsic": 1.25, "Bader": 2.07}, "dipole_moment_D": 0.2, "highest_filled_level_eV": -5.51, "orbital_gap_eV": 4.21, "zero_point_energy_kJ_per_mol": 635.5, "entropy_at_298_K_J_per_mol_K": 537, "strongest_harmonic_infrared_bands_[cm⁻¹,km/mol]": [[981, 375], [1274, 146], [2947, 880], [2972, 352], [3063, 213]], "atoms_Å": "Lu 0.000 0.000 0.000; C 2.386 -1.793 1.117; N 1.902 -0.921 0.078; C 2.909 -0.739 -0.938; H 2.638 -2.797 0.738; H 1.641 -1.922 1.908; H 3.297 -1.400 1.596; H 2.547 -0.095 -1.747; H 3.828 -0.279 -0.542; H 3.207 -1.693 -1.401; C 0.657 2.332 -2.071; N -0.345 1.605 -1.334; C -1.658 2.127 -1.622; H 1.662 1.962 -1.845; H 0.650 3.407 -1.829; H 0.516 2.253 -3.160; H -1.903 2.064 -2.694; H -1.761 3.186 -1.335; H -2.434 1.570 -1.086; C -2.737 0.109 1.623; N -1.521 -0.608 1.338; C -1.460 -1.826 2.107; H -3.637 -0.473 1.366; H -2.824 0.367 2.691; H -2.786 1.048 1.064; H -0.550 -2.392 1.885; H -1.469 -1.638 3.192; H -2.311 -2.493 1.895"}}, {"species": "Lu(NMe2)2", "name": "bis(dimethylamido)lutetium", "formula": "C4H12LuN2", "spin": "doublet", "⟨S²⟩_in_ωB97M-V": 0.75, "starts_relaxed": {"by the learned potential": 32, "by DFT, until clearly higher": 1}, "in_PBE0-D3(BJ)": {"bonds_to_the_centre": [{"ligand": "NMe2", "count": 2, "distances_Å": {"Lu–N": 2.077}, "bond_order": 0.98, "relaxed_force_constant_N_per_m": 265, "ligand's_intrinsic_charge_e": -0.38}], "angles_degrees": {"N–Lu–N": [118]}, "centre's_charge_e": {"intrinsic": 0.76, "Bader": 1.37}, "centre's_intrinsic_spin_population": 0.95, "dipole_moment_D": 0.19, "highest_filled_level_eV": -4.19, "orbital_gap_eV": 2.39, "zero_point_energy_kJ_per_mol": 422.5, "entropy_at_298_K_J_per_mol_K": 444, "strongest_harmonic_infrared_bands_[cm⁻¹,km/mol]": [[971, 187], [2947, 149], [2960, 278], [2990, 169], [3006, 180]], "atoms_Å": "Lu 0.000 0.000 0.000; C 1.349 0.160 -2.936; N 1.060 0.710 -1.640; C 1.636 2.021 -1.475; H 2.431 0.057 -3.109; H 0.905 -0.832 -3.046; H 0.954 0.788 -3.749; H 1.409 2.432 -0.478; H 1.251 2.746 -2.208; H 2.733 2.014 -1.568; C -0.891 -2.870 -1.196; N -0.863 -1.883 -0.151; C -1.592 -2.319 1.015; H -1.917 -3.094 -1.527; H -0.443 -3.823 -0.877; H -0.334 -2.525 -2.072; H -1.175 -3.239 1.451; H -1.565 -1.555 1.807; H -2.654 -2.511 0.800"}}, {"species": "NMe2", "name": "dimethylaminyl radical", "formula": "C2H6N", "smiles": "C[N]C", "spin": "doublet", "⟨S²⟩_in_ωB97M-V": 0.754}], "run_times": ["search over shapes, conformers and spins, with the learned potential OrbMol-v2, 3 runs (9 to 28 atoms): 11 to 330 s each on 4 vCPUs (AMD EPYC).", "PBE0-D3(BJ) relaxations and vibrations, in the DFT code (28 atoms): 303 s on 16 vCPUs (AMD EPYC).", "single points in four functionals, with PBE0's charges and bond orders, in the DFT code (28 atoms): 162 s on 16 vCPUs (AMD EPYC).", "PBE0-D3(BJ) relaxations and vibrations, in the DFT code (19 atoms): 610 s on 8 vCPUs (AMD EPYC).", "single points in four functionals, with PBE0's charges and bond orders, in the DFT code (19 atoms): 336 s on 8 vCPUs (AMD EPYC).", "PBE0-D3(BJ) relaxations and vibrations, in the DFT code (9 atoms): 16 s on 4 vCPUs (AMD EPYC).", "single points in four functionals, with PBE0's charges and bond orders, in the DFT code (9 atoms): 31 s on 4 vCPUs (AMD EPYC).", "PBE0 single points without and with spin–orbit coupling, in the DFT code, 2 runs (19 to 28 atoms): 42 to 165 s each on 8 vCPUs (AMD EPYC).", "CCSD(T) in a triple-zeta basis, and MP2 in a quadruple-zeta one, in the DFT code, 2 runs (19 to 28 atoms): 52 to 70 s each on one H200.", "PBE0 single points without and with spin–orbit coupling, in the DFT code (9 atoms): 23 s on 4 vCPUs (AMD EPYC).", "CCSD(T) in a triple-zeta basis, and MP2 in a quadruple-zeta one, in the DFT code (9 atoms): 28 s on 8 vCPUs (AMD EPYC).", "PBE0-D3(BJ) single points of the two unrelaxed fragments, in the DFT code (19 atoms): 21 s on 8 vCPUs (AMD EPYC)."]}